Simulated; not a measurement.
{"material": "amorphous Zn₀.₆Ho₀.₄O₁.₂ on GaN", "family": "amorphous insulators on GaN and silicon carbide", "design": {"channel": "GaN", "host": "Zn", "guest": "Ho", "share": 0.4, "nitrogen": 0}, "what": "one cell of amorphous Zn₀.₆Ho₀.₄O₁.₂", "formula": "Ho22Zn33O66", "method": "Quenched from the melt with the learned potential PET-MAD, which also gave the vibrations, and relaxed with its cell in r²SCAN (our DFT code). The gap with vibrations is from one snapshot, so its difference from the gap at rest is noisy. A gap is at Γ. It passes over one filled level for every 20 anions, and up to as many empty ones that are spread over fewer than ten atoms. The optical permittivity is from r²SCAN in VASP.", "check_against_measurements": {"summary": "Barriers for holes were compared with 18 photoemission values from three groups, mostly of simple oxides on GaN. A change of insulator within one group's values was 0.63 eV off, against 1.03 eV for predicting no change, but among the metal oxides alone it was hardly better than predicting no change. Barriers for electrons failed the same check (1.6 eV off, no better than no change), and oxynitrides, the interface's own dipole and the other properties are unchecked.", "properties": {"barrier for holes": {"bar": "missed, with an error in a change of 0.63 eV, where 0.5 was allowed and predicting no change gives 1.03", "least_change_taken_as_resolved": "0.65 eV"}}, "failed": {"barrier for electrons": "an error in a change of 1.63 eV, against a bar of 0.50 and 1.60 for predicting no change"}}, "known_limit": "Against 12 measured cases on GaN and SiC, ten of this method's conduction edges were within about 0.8 eV, as often high as low. MgO's was about 3 eV too low, and that of an oxide of Al and Ti 1.5 eV too high. So a change in the barrier for electrons between insulators was no better than predicting none. Where our DFT code holds a lanthanide's 4f shell in the core, it uses pslibrary's PAW files with an added f projector. That projector was set by agreement with VASP, so a repeat in VASP isn't wholly independent.", "caveats": ["The learned potential treated Ho as Y. DFT has Ho with its 4f shell in the core, so the edges leave out any 4f levels.", "By our own rule, a cell is partly crystallised if its cations' strongest Bragg peak is over half a perfect crystal's. Glassy ones have 0.15 to 0.4 of it, and some lie between.", "The hybrid's gaps of these glasses can miss those of real films by about 2 eV either way. Silica's is 9.9 eV against a measured 8.9 (Afanas'ev and Stesmans, 2000), and MgO's barriers on GaN are 2.3 eV for holes and 0.1 for electrons, against a measured 1.2 and 2.8 (Supardan and colleagues, 2019)."], "quench_ps": 14.4, "partly_crystallised": false, "density_g_cm3": 6.981, "optical_permittivity_zz": 3.875, "gap_ev": {"r2scan": 2.449, "hse06": 3.601, "dielectric_dependent_pbe0": 4.407, "dielectric_dependent_pbe0_with_vibrations": 4.255}, "cations": {"Ho": {"anions_around": 6.182, "median_bond_angstrom": 2.274}, "Zn": {"anions_around": 4.0, "median_bond_angstrom": 1.986}}, "largest_force_left_ev_angstrom": 0.24, "structure_from_learned_potential": {"lattice_angstrom": [[11.959, 0.0, 0.0], [0.0, 11.959, 0.0], [0.0, 0.0, 11.959]], "sites_fractional": [["O", 0.0723, 0.483, 0.5602], ["Zn", 0.4706, 0.2434, 0.0383], ["O", 0.9, 0.3768, 0.0665], ["O", 0.2578, 0.9165, 0.5965], ["Ho", 0.2272, 0.8051, 0.7419], ["O", 0.1898, 0.1655, 0.6317], ["Ho", 0.4418, 0.8349, 0.2108], ["O", 0.5341, 0.1119, 0.9668], ["Ho", 0.4938, 0.3887, 0.8344], ["O", 0.5955, 0.3508, 0.0087], ["O", 0.1942, 0.4474, 0.7611], ["O", 0.8637, 0.0339, 0.3601], ["Zn", 0.7497, 0.1262, 0.2991], ["O", 0.7292, 0.0046, 0.0321], ["Ho", 0.4261, 0.9884, 0.8806], ["O", 0.9477, 0.9616, 0.5748], ["Ho", 0.7325, 0.8263, 0.9864], ["Ho", 0.4652, 0.7215, 0.9354], ["Ho", 0.9167, 0.8685, 0.4031], ["Ho", 0.2648, 0.5055, 0.5973], ["Zn", 0.0501, 0.9308, 0.1519], ["Zn", 0.1789, 0.833, 0.3226], ["Zn", 0.9378, 0.9323, 0.8333], ["Zn", 0.8721, 0.0726, 0.0539], ["O", 0.1314, 0.2443, 0.9333], ["Ho", 0.7399, 0.2885, 0.1087], ["Zn", 0.5248, 0.6711, 0.4309], ["O", 0.9489, 0.3245, 0.7002], ["Ho", 0.7905, 0.6056, 0.535], ["O", 0.7434, 0.8871, 0.5346], ["O", 0.6297, 0.0496, 0.4148], ["Zn", 0.2208, 0.7871, 0.0205], ["O", 0.2849, 0.4856, 0.2616], ["O", 0.2556, 0.9307, 0.944], ["Zn", 0.9097, 0.8143, 0.6434], ["O", 0.2103, 0.1859, 0.3309], ["Zn", 0.2758, 0.1077, 0.2013], ["Ho", 0.7961, 0.0727, 0.5299], ["O", 0.9764, 0.9593, 0.0039], ["O", 0.6993, 0.6311, 0.0716], ["O", 0.1262, 0.0799, 0.1374], ["O", 0.3969, 0.5701, 0.4495], ["Zn", 0.5834, 0.0339, 0.1016], ["Zn", 0.9373, 0.1771, 0.7698], ["O", 0.8503, 0.1981, 0.9234], ["O", 0.066, 0.9415, 0.3196], ["O", 0.7785, 0.9253, 0.822], ["O", 0.2669, 0.6831, 0.6174], ["O", 0.8836, 0.508, 0.3991], ["O", 0.3887, 0.3754, 0.6785], ["O", 0.3553, 0.7067, 0.0959], ["Ho", 0.0178, 0.1365, 0.3029], ["Zn", 0.1925, 0.3529, 0.3018], ["O", 0.7893, 0.246, 0.4279], ["O", 0.8718, 0.1699, 0.1792], ["O", 0.7641, 0.4295, 0.5806], ["O", 0.0166, 0.179, 0.4893], ["Zn", 0.4124, 0.3008, 0.5402], ["O", 0.4364, 0.1413, 0.5393], ["Zn", 0.064, 0.06, 0.6144], ["Zn", 0.171, 0.5287, 0.8987], ["Zn", 0.0344, 0.4596, 0.7196], ["Zn", 0.2505, 0.3216, 0.0401], ["O", 0.6198, 0.1648, 0.2047], ["Zn", 0.988, 0.2869, 0.9799], ["Zn", 0.1831, 0.2221, 0.4844], ["Ho", 0.7664, 0.344, 0.7373], ["O", 0.1284, 0.7908, 0.1505], ["O", 0.9999, 0.5345, 0.8582], ["O", 0.8682, 0.7169, 0.9275], ["O", 0.9229, 0.5757, 0.1665], ["O", 0.57, 0.0063, 0.748], ["O", 0.4851, 0.5468, 0.9188], ["O", 0.1935, 0.4697, 0.0423], ["Zn", 0.3526, 0.7998, 0.5291], ["O", 0.7754, 0.7113, 0.681], ["Ho", 0.1287, 0.0565, 0.9549], ["Zn", 0.0145, 0.6993, 0.8582], ["Ho", 0.2474, 0.2693, 0.7772], ["Zn", 0.5105, 0.1473, 0.6888], ["O", 0.5834, 0.7792, 0.3075], ["O", 0.0395, 0.0591, 0.7898], ["O", 0.511, 0.3253, 0.4007], ["Ho", 0.4915, 0.138, 0.3479], ["Zn", 0.7457, 0.6408, 0.8177], ["O", 0.0314, 0.8186, 0.7559], ["Ho", 0.6982, 0.0916, 0.8546], ["O", 0.6041, 0.2588, 0.7614], ["O", 0.6285, 0.7481, 0.8575], ["Ho", 0.7537, 0.628, 0.2472], ["O", 0.4098, 0.0138, 0.2353], ["O", 0.5182, 0.7963, 0.5416], ["O", 0.3265, 0.7871, 0.3564], ["Ho", 0.6343, 0.8432, 0.6903], ["Zn", 0.6172, 0.5118, 0.0062], ["O", 0.5289, 0.8735, 0.0429], ["Ho", 0.6849, 0.3912, 0.4026], ["O", 0.8649, 0.7721, 0.2578], ["O", 0.9348, 0.7163, 0.5119], ["Zn", 0.6184, 0.8866, 0.4291], ["O", 0.4051, 0.8217, 0.8013], ["O", 0.2723, 0.3644, 0.4663], ["Zn", 0.9269, 0.4303, 0.2376], ["O", 0.1833, 0.6922, 0.8943], ["Zn", 0.0123, 0.6952, 0.2155], ["Zn", 0.4008, 0.4325, 0.36], ["Zn", 0.2725, 0.627, 0.3576], ["O", 0.6599, 0.5815, 0.4111], ["Ho", 0.8738, 0.5435, 0.9947], ["O", 0.359, 0.1145, 0.7711], ["Zn", 0.2885, 0.5652, 0.1203], ["Ho", 0.9428, 0.3467, 0.4969], ["O", 0.7926, 0.1545, 0.6964], ["O", 0.7381, 0.4236, 0.231], ["O", 0.0298, 0.3356, 0.3151], ["Zn", 0.3168, 0.0574, 0.6175], ["O", 0.3624, 0.3068, 0.9158], ["O", 0.738, 0.4865, 0.8622], ["O", 0.1168, 0.6705, 0.3469], ["O", 0.3473, 0.2425, 0.1417], ["Zn", 0.0253, 0.5942, 0.4522]]}, "structure_after_r2scan": {"lattice_angstrom": [[11.363, -0.207, -0.029], [-0.207, 12.207, 0.006], [-0.029, 0.006, 11.737]], "sites_fractional": [["O", 0.0655, 0.5013, 0.5528], ["Zn", 0.474, 0.2446, 0.0409], ["O", 0.8922, 0.3813, 0.0594], ["O", 0.2668, 0.929, 0.6278], ["Ho", 0.223, 0.7992, 0.7565], ["O", 0.2014, 0.1629, 0.6406], ["Ho", 0.4455, 0.8323, 0.2151], ["O", 0.5317, 0.1056, 0.9808], ["Ho", 0.5253, 0.4045, 0.855], ["O", 0.612, 0.3487, 0.0283], ["O", 0.1866, 0.4427, 0.7629], ["O", 0.8624, 0.0538, 0.3523], ["Zn", 0.7222, 0.1297, 0.338], ["O", 0.7123, 0.977, 0.0803], ["Ho", 0.4215, 0.9737, 0.8982], ["O", 0.9964, 0.9502, 0.5455], ["Ho", 0.7198, 0.8111, 0.006], ["Ho", 0.4507, 0.7047, 0.9474], ["Ho", 0.9033, 0.879, 0.381], ["Ho", 0.2648, 0.5145, 0.602], ["Zn", 0.05, 0.9403, 0.1368], ["Zn", 0.1724, 0.8385, 0.3165], ["Zn", 0.9154, 0.9229, 0.8322], ["Zn", 0.8568, 0.0458, 0.0711], ["O", 0.1112, 0.2392, 0.9124], ["Ho", 0.7461, 0.2994, 0.1574], ["Zn", 0.5308, 0.6845, 0.4436], ["O", 0.9593, 0.3084, 0.6663], ["Ho", 0.8024, 0.5978, 0.5498], ["O", 0.772, 0.915, 0.5262], ["O", 0.601, 0.0578, 0.4364], ["Zn", 0.2188, 0.7677, 0.0258], ["O", 0.3106, 0.4822, 0.2561], ["O", 0.2422, 0.9031, 0.9359], ["Zn", 0.9018, 0.8244, 0.6221], ["O", 0.2542, 0.1695, 0.3434], ["Zn", 0.2846, 0.099, 0.1873], ["Ho", 0.8751, 0.0804, 0.5409], ["O", 0.9685, 0.9591, 0.993], ["O", 0.6904, 0.6328, 0.0841], ["O", 0.137, 0.0866, 0.1154], ["O", 0.3931, 0.583, 0.4554], ["Zn", 0.5738, 0.0455, 0.13], ["Zn", 0.988, 0.1952, 0.7725], ["O", 0.8449, 0.2081, 0.8737], ["O", 0.0649, 0.9561, 0.3046], ["O", 0.7459, 0.9276, 0.8389], ["O", 0.2587, 0.689, 0.6228], ["O", 0.8792, 0.5193, 0.3858], ["O", 0.4053, 0.4009, 0.6958], ["O", 0.347, 0.697, 0.1176], ["Ho", 0.0258, 0.1433, 0.2837], ["Zn", 0.2374, 0.3294, 0.2773], ["O", 0.7997, 0.2833, 0.3553], ["O", 0.901, 0.1782, 0.1394], ["O", 0.7777, 0.418, 0.5697], ["O", 0.0172, 0.1933, 0.4646], ["Zn", 0.4256, 0.3105, 0.5676], ["O", 0.4374, 0.1544, 0.558], ["Zn", 0.1214, 0.0148, 0.63], ["Zn", 0.1427, 0.5123, 0.9055], ["Zn", 0.0237, 0.452, 0.7092], ["Zn", 0.235, 0.3092, 0.0276], ["O", 0.608, 0.1785, 0.2263], ["Zn", 0.9586, 0.2554, 0.9943], ["Zn", 0.1892, 0.2191, 0.4906], ["Ho", 0.7734, 0.3288, 0.7318], ["O", 0.129, 0.8082, 0.1488], ["O", 0.9734, 0.5276, 0.8455], ["O", 0.8553, 0.7074, 0.926], ["O", 0.9325, 0.5724, 0.1494], ["O", 0.5369, 0.0116, 0.7409], ["O", 0.4542, 0.528, 0.9926], ["O", 0.1685, 0.4529, 0.0553], ["Zn", 0.3417, 0.8073, 0.5345], ["O", 0.7556, 0.7244, 0.6688], ["Ho", 0.1391, 0.052, 0.9275], ["Zn", 0.0033, 0.6898, 0.8521], ["Ho", 0.263, 0.278, 0.7779], ["Zn", 0.5932, 0.1068, 0.6019], ["O", 0.5917, 0.7898, 0.3182], ["O", 0.0226, 0.0447, 0.7717], ["O", 0.5092, 0.3259, 0.416], ["Ho", 0.4579, 0.152, 0.3599], ["Zn", 0.7391, 0.6407, 0.8037], ["O", 0.0174, 0.8142, 0.753], ["Ho", 0.6776, 0.1057, 0.847], ["O", 0.6055, 0.2641, 0.7868], ["O", 0.616, 0.7251, 0.8669], ["Ho", 0.7693, 0.6251, 0.2597], ["O", 0.4225, 0.0133, 0.2214], ["O", 0.516, 0.8087, 0.5511], ["O", 0.3257, 0.8012, 0.3639], ["Ho", 0.6041, 0.8396, 0.7189], ["Zn", 0.5851, 0.4979, 0.0953], ["O", 0.5136, 0.8521, 0.0351], ["Ho", 0.6803, 0.4072, 0.4073], ["O", 0.8652, 0.781, 0.2299], ["O", 0.9226, 0.7261, 0.487], ["Zn", 0.6223, 0.8973, 0.4452], ["O", 0.4151, 0.8124, 0.803], ["O", 0.2738, 0.3661, 0.4836], ["Zn", 0.0214, 0.4399, 0.1664], ["O", 0.1804, 0.6721, 0.8967], ["Zn", 0.0123, 0.7018, 0.1926], ["Zn", 0.4051, 0.4418, 0.3838], ["Zn", 0.2832, 0.6313, 0.333], ["O", 0.6634, 0.5907, 0.4302], ["Ho", 0.8351, 0.5351, 0.9881], ["O", 0.3036, 0.0975, 0.8325], ["Zn", 0.3198, 0.5321, 0.1002], ["Ho", 0.956, 0.3635, 0.4609], ["O", 0.7478, 0.1491, 0.6569], ["O", 0.6801, 0.4541, 0.2287], ["O", 0.0649, 0.3369, 0.2832], ["Zn", 0.3505, 0.0656, 0.6691], ["O", 0.3707, 0.3129, 0.9233], ["O", 0.7134, 0.4852, 0.8302], ["O", 0.1228, 0.6744, 0.3273], ["O", 0.338, 0.253, 0.1485], ["Zn", 0.0272, 0.6107, 0.4392]]}, "run_times": ["r²SCAN and HSE06 on the channel's crystal in our DFT code (4 atoms): 11 s on 16 vCPUs (Intel Xeon).", "melt, quench and vibrations of the glass with PET-MAD, 6 runs (121 atoms): 2,553 to 4,402 s each on 4 vCPUs (AMD EPYC).", "r²SCAN relaxation of the glass in our DFT code, 6 runs (121 atoms): 184 to 1,174 s each on 16 vCPUs (AMD EPYC, Intel Xeon).", "levels of the glass in our DFT code, once with HSE06 and twice with dielectric-dependent PBE0, 6 runs (121 atoms): 358 to 782 s each on 16 vCPUs (AMD EPYC, Intel Xeon).", "melt and quench of the insulator on the channel with PET-MAD, 10 runs (298 atoms): 1,143 to 1,943 s each on 16 vCPUs (AMD EPYC).", "r²SCAN relaxation of the stack in our DFT code, 10 runs (388 atoms): 489 to 1,181 s each on 16 vCPUs (AMD EPYC, Intel Xeon)."]}